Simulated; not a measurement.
{"step": "MoH2Cp2* → MoHCp2* + H*", "covered_by": "(Cp)*, 2 in the cell, or 1.1 a nm²", "abbreviations": {"Cp": "cyclopentadienyl, C5H5"}, "face": "Mo(110)", "about": "Part of a network of reactions for the thermal atomic layer deposition of Mo on itself. The slab was cut from the crystal at rev-vdW-DF2's lattice (a = 3.149 Å), and is 6.7 Å thick, with its lowest 50% of atoms held. In rev-vdW-DF2's tests of this slab with Cl, CO and an adatom, a finer k-mesh than the energies' moved an energy of adsorption by up to 0.03 eV (1.5%), a wider cell (where the site was the same) by 0.02 eV (0.8%), and more held layers by 0.02 eV (0.9%), where the percentages are of those energies' mean size. ", "method": "Plane-wave PAW DFT in our DFT code. rev-vdW-DF2 made the structures and vibrations, from starts that learned potentials proposed, and r²SCAN+rVV10, optB88-vdW and RPBE are single points on those structures. optB88-vdW is close kin to rev-vdW-DF2, so their agreement shows little. RPBE has no dispersion, so it binds large fragments too weakly, to the slab and to each other. A star marks what is adsorbed. Energies are electronic, with no zero-point energy unless they say so. PET-MAD ran with D3 dispersion. The slab is Mo100, with its lowest 50 atoms held, in a cell of 1.75 nm² by 25 Å, with a dipole correction. Its k-mesh is 2×2 shifted for structures and 3×3 for energies, which are extrapolated from a Gaussian smearing of 0.2 eV. Each energy had a search for lower electronic states. rev-vdW-DF2's also tested for a magnet, and the other methods have spin only where it found one. In a bond or a structure the slab's atoms are marked (s) and the layer's (l), and z is from the slab's highest atom under the layer alone. Atoms count as bonded within 1.22 times the sum of their covalent radii plus 0.1 Å, and hollows of different stacking aren't told apart. Wavenumbers are with the slab held still, so by the reduced mass the stretch of a bond to one of its atoms is too low, by up to about half where that atom is much the lighter. The layer is held still too, so the stretch of a heavy atom's bond to one of its light atoms can be several times too low. The layer's copies are spectators, and whatever the equation names is added to them. Every structure has that same count, which stay whole on the slab but are arranged anew, and its energy is taken against the layer alone, as its own search arranged it, which needn't be the lowest way. What is added can squeeze the spectators into the rest of a small cell, which can cost more than on a wide face at this coverage. Only a metal atom that is added, bare or in a complex, may bond to spectators, and not if one of its ligands is their like. Any other bond to one counts as another species, and so as another step. Whether such a layer would form, or last at a process's temperature, isn't tested here. Each reactant and product is at its lowest found, in a cell of its own with the whole layer. But MoH2Cp2* was sought by landing the free molecule, so a lower form may lie behind a barrier. A path may pass through such a form, and the values still count from the given one.", "the_layer_alone_in_rev-vdW-DF2": {"copies_by_their_bonds": {"C to 1 Mo; C to 2 Mo (×4)": 2}}, "search": "The learned potential PET-MAD began 18 scans and 40 guesses with the bonds half made, tried tops in 64 further arrangements of the spectators, and refined the lowest. A further search put DFT's top on the clean face among the spectators. Another search began from a low pose of MoH2Cp2* that DFT had relaxed. DFT tried only the lowest few paths, and a lower one may exist. Moves between sites, of the spectators too, are taken to be faster than the step.", "known_errors": ["Against 15 barriers of small molecules on Ru, Rh, Ir and NiAl, derived from measurements (three are those of functionals that match molecular beams, one of them RPBE), the mean absolute error was 0.41 eV (46% of the mean size) in rev-vdW-DF2, 0.50 (55%) in r²SCAN+rVV10, 0.35 (39%) in optB88-vdW and 0.16 (18%) in RPBE. On average rev-vdW-DF2 put the 7 from the gas 0.56 eV (77%) too low, the 5 splittings on the surface 0.29 eV (31%) too low and the 3 recombinations 0.28 eV (22%) too high. In rev-vdW-DF2, 29 differences between them of over 0.2 eV (0.87 on average) were 58% off, and 86% had the right sign. So rev-vdW-DF2 missed our pass mark (0.2 eV and 25%, with differences under 50% off and 85% right in sign). RPBE met it. Trends between faces are barely tested. No measured case had a halogen, a precursor or a large ligand, or was on Mo or a silicide.", "In all 26 whole reactions that were checked against tabulated enthalpies (of metal halides, carbonyls and RuO₄), all four methods put the way from the gaseous precursor to the film too far uphill, by a mean 1.6 to 1.9 eV a molecule (47% to 57% of the mean size). Their spread doesn't show this error, and how it's shared among the steps is unknown.", "That check is of clean faces. Among spectators only two values were checked, water's binding among O on Ru and CO's barrier to burning among O on Rh (with 0.44 of a layer, against the measured 0.5), and the mean absolute error was 0.18 eV (20% of the mean size) in rev-vdW-DF2, 0.33 (37%) in r²SCAN+rVV10, 0.18 (21%) in optB88-vdW and 0.27 (30%) in RPBE. These are too few for a pass.", "A lower arrangement may exist. A fragment that is no step's reactant has seldom had such a start.", "Of 161 random states and tops on covered faces, a search twice as long from another seed found one lower by over 0.1 eV for 29 (18%), by 1.12 eV at most, and only a higher one for 25. It found one for 1 of the 2 that had none.", "In 14 random cases with no spin in the narrower cells, VASP's r²SCAN+rVV10 gave the saddles' heights over their two ends within 0.008 eV of this program's on average (1.0% of their mean size), and 0.04 eV at worst."], "outcome": "The top is a saddle that was converged on DFT's forces, with a negative curvature along its mode. DFT relaxations from its two sides gave the structures before and after it. Those could stop at 0.05 eV/Å, so either may be a shelf and no true minimum.", "top_above_the_reactants_eV": {"covered": {"rev-vdW-DF2": 0.13, "r²SCAN+rVV10": 0.15, "optB88-vdW": 0.14, "RPBE": 0.14, "range": "0.02 eV, 14% of their mean size (0.02 eV without RPBE)"}, "clean": {"rev-vdW-DF2": 0.12, "r²SCAN+rVV10": 0.15, "optB88-vdW": 0.13, "RPBE": 0.16}}, "top_above_the_free_molecule_eV": {"covered": {"rev-vdW-DF2": -4.18, "r²SCAN+rVV10": -4.56, "optB88-vdW": -3.99, "RPBE": -1.68, "range": "2.88 eV, 80% of their mean size (0.57 eV without RPBE)", "signs": "agree"}, "clean": {"rev-vdW-DF2": -4.5, "r²SCAN+rVV10": -4.88, "optB88-vdW": -4.28, "RPBE": -2.19}}, "rise_of_the_top_from_the_clean_face_eV": {"rev-vdW-DF2": 0.31, "r²SCAN+rVV10": 0.32, "optB88-vdW": 0.3, "RPBE": 0.51, "range": "0.21 eV, 58% of their mean size (0.02 eV without RPBE)", "signs": "agree"}, "entrance": "PET-MAD pressed the molecule through the layer onto the slab and lifted it off in several ways, and DFT relaxed only the highest point of the lowest one or two, with the height of its centre held and springs that keep its bonds from stretching far, which can raise it. A point whose layer then moved by over 0.8 Å is passed over, so the easiest way in may be lower. It lay 5.4 Å from the slab, and at -0.34 eV against the free molecule in rev-vdW-DF2. So no clear barrier over the gas was seen, but the potential may hide one further in.", "rates": {"about": "By transition-state theory, at kT/h over the highest in free energy of the top and the two sides, with no tunnelling, diffusion or count of equivalent paths. Where two fragments meet, a constant is per site, and is to be multiplied by both coverages. The adsorbate's atoms vibrate harmonically on a rigid slab, with imaginary modes and those under 50 cm⁻¹ raised to that, which understates the entropy of what is loosely bound. They leave out the layer's own vibrations and the entropy of its arrangements. The products apart have no energy here, so no rise to them is counted.", "°C": [200, 300, 400], "forward": {"rev-vdW-DF2_zero_point_change_to_the_top_eV": -0.06, "rev-vdW-DF2_prefactor_over_the_top_at_300_°C_per_s": "9.5e+12", "log10_rate_constant_per_s": {"rev-vdW-DF2": [12.2, 12.4, 12.6], "r²SCAN+rVV10": [12.0, 12.2, 12.4], "optB88-vdW": [12.1, 12.3, 12.5], "RPBE": [12.1, 12.3, 12.5], "range": [0.2, 0.2, 0.2], "range_without_RPBE": [0.2, 0.2, 0.2]}}, "from_the_gas": {"about": "Of an ideal gas that is trapped at every collision, and then either leaves or takes this step, on 15 sites a nm². It assumes a free way to where the path begins, which may be a ready hole in the layer, so the real chance may be orders of magnitude lower.", "collisions_per_site_and_s_at_10_Pa": [5300.0, 4900.0, 4500.0], "log10_chance_per_collision_if_the_way_in_is_free": {"rev-vdW-DF2": [0.0, 0.0, 0.0], "r²SCAN+rVV10": [0.0, 0.0, 0.0], "optB88-vdW": [0.0, 0.0, 0.0], "RPBE": [0.0, 0.0, 0.0], "range": [0.0, 0.0, 0.0], "range_without_RPBE": [0.0, 0.0, 0.0]}}}, "in_rev-vdW-DF2": {"apart": {"MoH2Cp2*": "Mo to 4 Mo; C to 1 Mo (×3); C to 2 Mo (×3); H to 1 Mo (×2)"}, "along_the_path": {"before": {"eV_against_the_top_on_the_structures_mesh": -0.12, "parting_Mo1–H22_Å": 1.85, "bonded": "Mo to 4 Mo; C to 2 Mo (×4); C to 1 Mo (×2); H to 1 Mo (×2)"}, "top": {"eV_against_the_top_on_the_structures_mesh": 0.0, "parting_Mo1–H22_Å": 2.4, "bonded": "Mo to 4 Mo; C to 2 Mo (×4); C to 1 Mo (×2); H to 1 Mo (×2); H to 2 Mo"}, "after": {"eV_against_the_top_on_the_structures_mesh": -0.25, "parting_Mo1–H22_Å": 3.54, "bonded": "Mo to 4 Mo; C to 2 Mo (×3); C to 1 Mo (×3); H to 1 Mo (×2); H to 3 Mo"}}, "at_the_top": {"bonds_to_the_slab_Å": {"Mo1–Mo(s)": [2.66, 2.7, 2.83, 3.14], "C2–Mo(s)": [2.33, 2.7], "C4–Mo(s)": [2.18], "C6–Mo(s)": [2.32, 2.57], "C8–Mo(s)": [2.32, 2.61], "C10–Mo(s)": [2.33, 2.62], "C20–Mo(s)": [2.58], "H21–Mo(s)": [2.16], "H22–Mo(s)": [1.86, 2.07], "H23–Mo(s)": [1.92]}, "own_bonds_Å": {"Mo1–C4": 2.44, "C2–C4": 1.49, "Mo1–H5": 2.1, "C4–C6": 1.49, "C6–C8": 1.49, "C2–C10": 1.48, "C8–C10": 1.49, "Mo1–C12": 2.34, "Mo1–C14": 2.33, "C12–C14": 1.42, "Mo1–C16": 2.33, "C14–C16": 1.44, "Mo1–C18": 2.32, "C16–C18": 1.43, "Mo1–C20": 2.31, "C12–C20": 1.44, "C18–C20": 1.44, "Mo1–H23": 1.83}, "bader_charge_e": -1.73, "bader_charges_e": {"Mo1": 0.78, "C2": -0.23, "C4": -0.32, "C6": -0.25, "C8": -0.26, "C10": -0.26, "C12": -0.12, "C14": -0.14, "C16": -0.14, "C18": -0.12, "C20": -0.23}, "work_function_eV": {"the_layer_alone": 4.06, "with_it": 3.5}, "wavenumbers_cm-1": "380i 57 68 106 112 117 138 155 183 212 265 286 308 324 347 405 499 523 533 561 575 675 696 697 725 752 760 767 791 799 804 825 832 845 870 895 896 916 950 962 971 1016 1017 1027 1043 1082 1146 1161 1184 1194 1205 1242 1275 1318 1329 1349 1382 1383 1396 2604 2651 3010 3023 3037 3043 3116 3127 3135 3145", "to_the_nearest_spectators_Å": ["H3–H(l) 2.04", "H23–H(l) 2.41"], "structure_Å": "Mo1 0.00 0.00 2.03; C2 3.41 -0.98 1.98; H3 3.73 -0.04 2.45; C4 2.00 -1.40 2.15; H5 1.48 -1.04 3.10; C6 2.01 -2.87 1.94; H7 1.22 -3.47 2.42; C8 3.42 -3.37 1.96; H9 3.66 -4.23 2.60; C10 4.29 -2.17 1.98; H11 5.21 -2.15 2.58; C12 -0.57 1.98 3.13; H13 -0.18 2.95 2.83; C14 -0.01 1.10 4.09; H15 0.90 1.27 4.65; C16 -0.87 -0.05 4.19; H17 -0.72 -0.90 4.86; C18 -1.95 0.13 3.29; H19 -2.78 -0.56 3.12; C20 -1.77 1.38 2.60; H21 -2.57 1.93 2.04; H22 1.90 1.31 1.38; H23 -0.63 -1.68 1.72; Mo(s) -1.19 -1.22 -0.06; Mo(s) -1.99 1.37 0.03; Mo(s) 1.57 -1.23 0.02; Mo(s) 0.72 1.49 -0.04; Mo(s) 4.34 -1.19 -0.14; Mo(s) 2.52 -3.79 -0.13; Mo(s) 5.17 -3.72 0.06; Mo(s) 3.35 1.38 -0.09; H(l) 5.64 0.62 2.73; H(l) -2.40 -2.99 2.69"}}, "doubts": ["Some of these results are doubtful; see the notes after them."], "notes_on_the_results": {"doubts": ["MoH2Cp2* has a ring that lies on the surface, and holds its Mo by only one carbon, so it's well on the way to splitting.", "On PET-MAD 8 of 56 starts of MoH2Cp2* broke up, so it may split where it reaches the slab, as most of those starts put it in a ready hole in the layer. Its state is only the lowest that stayed whole.", "MoH2Cp2* on the clean face has a ring that lies on the slab, and holds its Mo by only one carbon, so it's well on the way to splitting.", "In rev-vdW-DF2 2 of 5 starts of MoH2Cp2* on the clean face didn't stay as they were. The lowest of those became MoH2(cyclo[CCHCHCHCH])(Cp)* + H*, 0.69 eV below the given state, which may be short-lived.", "On PET-MAD 19 of 64 starts of MoH2Cp2* on the clean face broke up, so it may split as it lands. Its state is only the lowest that stayed whole."]}, "run_times": ["a search for a fragment's layers with the learned potential PET-MAD (190 atoms): 2,971 s on 16 vCPUs (AMD EPYC).", "anneals by molecular dynamics, and relaxations with a learned potential, and not DFT (120 atoms): 97 s on one shared H100.", "relaxations with a learned potential, and not DFT (120 atoms): 1 s on one shared H100.", "rev-vdW-DF2 relaxation of a slab in our DFT code, 4 runs (120 atoms): 166 to 228 s each on 16 vCPUs (AMD EPYC).", "rev-vdW-DF2 single point on a slab in our DFT code, with a search for lower electronic states, 3 runs (120 to 143 atoms): 59 to 738 s each on 16 vCPUs (AMD EPYC).", "a search for a fragment's poses with the learned potential PET-MAD (123 atoms): 732 s on 16 vCPUs (AMD EPYC).", "a search for a step's saddles with the learned potential PET-MAD, 4 runs (123 to 143 atoms): 416 to 1,960 s each on 16 vCPUs (AMD EPYC, Intel Xeon).", "a search for a fragment's poses among spectators with the learned potential PET-MAD (143 atoms): 1,482 s on 16 vCPUs (AMD EPYC).", "rev-vdW-DF2 search for a saddle and its ends in our DFT code, with the learned potential PET-MAD choosing the steps, 4 runs (143 atoms): 1,164 to 8,747 s each on 16 vCPUs (AMD EPYC, Intel Xeon).", "r²SCAN+rVV10 single point on a slab in our DFT code, with a search for lower electronic states, 2 runs (120 to 143 atoms): 259 to 444 s each on 16 vCPUs (AMD EPYC, Intel Xeon).", "optB88-vdW single point on a slab in our DFT code, with a search for lower electronic states, 2 runs (120 to 143 atoms): 110 to 166 s each on 16 vCPUs (AMD EPYC, Intel Xeon).", "RPBE single point on a slab in our DFT code, with a search for lower electronic states, 2 runs (120 to 143 atoms): 79 to 130 s each on 16 vCPUs (AMD EPYC).", "rev-vdW-DF2 force constants of an adsorbate by finite differences in our DFT code, 4 runs (143 atoms): 1,422 to 2,748 s each on 16 vCPUs (AMD EPYC, Intel Xeon)."]}